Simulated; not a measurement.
{"formula": "La5SnSi2", "space_group": "I4/mcm", "property": "electric field gradients and quadrupole couplings", "method": {"name": "r²SCAN", "program": "dft", "known_error": "In our tests on 74 crystals, none a known magnet or with a U, 83 quadrupole couplings lay typically 10% from the measured ones, but small ones can be far off, and in four salts with nearly degenerate d orbitals Fe's Mössbauer splittings were mostly 1.6 to 3 times too large."}, "notes": ["The gradients are for atoms at rest. Vzz is the tensor's principal value of largest size. A coupling is the size of eQVzz/h, for the isotope's tabulated quadrupole moment Q (Stone, IAEA, INDC(NDS)-0833, 2021). A site's number counts its element's sites in the structure's order.", "Spin–orbit coupling is left out, which can move the gradients at and beside Sn. In our tests it moved some heavy elements' by next to nothing, and Bi's in Bi₂Se₃ by over half.", "The gradients are those of the magnetic state, whose order, uneven filling of the orbitals or slight distortion can give a site a gradient or an asymmetry that the structure's symmetry forbids. Where it makes a site's atoms differ, the largest is given. An NQR line leaves out the hyperfine field of that order, which would split it.", "The remaining notes are on the crystal's structure and ground state.", "r²SCAN can give a metal moments that are too large, or that the real one lacks, and can choose the wrong order."], "caution": "Some of these results are doubtful; see the notes after them.", "structure": {"cell": {"a": 8.139, "c": 14.703}, "sites": [["La", "4c", 0, 0, 0], ["La", "16l", 0.1757, 0.6757, 0.1402], ["Sn", "4a", 0, 0, 0.25], ["Si", "8h", 0.3877, 0.8877, 0]], "relaxed_in": "r²SCAN", "starting_structure": "a calculated one from the Alexandria database"}, "values": {"sites": {"La1": {"Vzz_1e21_V_per_m2": 11.5, "asymmetry": 0.0, "Vzz_axis": "along c (towards a neighbouring Sn)", "isotope": "139La", "quadrupole_coupling_size_MHz": 57.5, "highest_NQR_line_MHz": 12.3}, "La2": {"Vzz_1e21_V_per_m2": 6.19, "asymmetry": 0.44, "Vzz_axis": "at 56° to its shortest bond (to Si)", "isotope": "139La", "quadrupole_coupling_size_MHz": 30.8, "highest_NQR_line_MHz": 6.48}, "Sn": {"Vzz_1e21_V_per_m2": 2.6, "asymmetry": 0.0}, "Si": {"Vzz_1e21_V_per_m2": 3.28, "asymmetry": 0.23}}}, "ground_state": {"method": "r²SCAN", "program": "dft", "energy_above_hull_meV_per_atom": 0, "magnetic_order": "ferromagnetic"}, "notes_on_the_results": {"notes": ["At Sn and Si, a coarser mesh of k-points may change the gradient by up to a quarter, or by 0.04 × 10²¹ V/m² where it is small."]}, "run_times": {"this_property": ["r²SCAN single point with electric field gradients, 2 runs (16 atoms, spin-polarised): 29 s (200 k-points) and 86 s (432 k-points) on 16 vCPUs (AMD EPYC)."]}}